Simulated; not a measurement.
{"formula": "KHf2(PO4)3", "space_group": "R-3c", "property": "phonon spectrum", "method": {"name": "harmonic phonons by finite displacements in r²SCAN", "program": "The DFT code for the forces and phonopy 4.13 for the interpolation, with our own scripts for the force constants and sums", "known_error": "In our tests of r²SCAN on insulators without moments, the highest optical frequency at Γ, without any longitudinal shift, was typically 1.3% from the measured one (91 crystals) and the entropy at 298 K 1.2% (62), with nine in ten within about 6 and 4%, but one soft polar mode was 30% too low."}, "notes": ["The force constants are from frozen waves at 4 distinct wavevectors, on a superlattice that is at least 17 Å across.", "The LO–TO splitting is from Born charges and ε∞ found by perturbation theory with r²SCAN.", "The optical frequencies at Γ are without the shift of the longitudinal modes.", "The sums over the modes are given whether or not the crystal survives to each temperature, and leave out anharmonicity and thermal expansion.", "An instability between the calculated wavevectors could be missed, as could a weak one to a uniform strain.", "The Debye temperature is that of a Debye spectrum with the same mean frequency, and can lie far from the usual one, which rests on the sound waves.", "The dispersion's lines are in the reciprocal axes of the conventional cell, and run from Γ up to the wave that doubles the primitive cell. A point with * is interpolated, which is least sure for the lowest branches, and can make a real mode imaginary. At ζ = 0 the longitudinal modes have their shift for that direction. Only the lowest and the highest modes are listed, and … stands for the rest.", "Wavevectors q are in the reciprocal axes of the conventional cell.", "The values leave out spin–orbit coupling.", "The remaining notes are on the crystal's structure and ground state.", "The gap in r²SCAN is typically 20 to 30% too narrow, by our tests."], "values": {"has_imaginary_modes": false, "highest_frequency_cm-1": 1234, "optical_frequencies_at_gamma_cm-1": [48, 58, 58, 66, 66, 69, 69, 102, 103, 103, 105, 105, 121, 121, 133, 133, 135, 137, 137, 150, 150, 150, 152, 172, 172, 178, 185, 188, 196, 196, 210, 210, 210, 219, 221, 224, 224, 226, 226, 275, 287, 287, 290, 290, 294, 298, 299, 299, 312, 312, 368, 376, 376, 398, 398, 417, 417, 418, 425, 432, 433, 433, 433, 549, 549, 550, 555, 555, 562, 562, 565, 574, 576, 576, 578, 634, 634, 635, 644, 644, 653, 1019, 1019, 1028, 1028, 1031, 1031, 1031, 1031, 1034, 1035, 1039, 1039, 1043, 1043, 1047, 1062, 1064, 1064, 1064, 1064, 1091, 1204, 1214, 1228], "highest_longitudinal_frequency_at_gamma_cm-1": 1234, "frequencies_at_zone_boundary_cm-1": {"q = (0, 1/2, 1)": [36, 51, 57, 58, 59, 60, 67, 78, 80, 86, 90, 94, 94, 95, 103, 105, 105, 107, 119, 129, 137, 141, 152, 152, 158, 174, 175, 181, 185, 187, 190, 195, 201, 201, 208, 212, 213, 216, 218, 223, 227, 233, 276, 284, 288, 292, 295, 297, 298, 300, 321, 325, 340, 341, 385, 386, 387, 394, 411, 412, 427, 429, 431, 431, 434, 437, 550, 554, 557, 558, 559, 560, 563, 566, 572, 572, 577, 577, 635, 637, 641, 643, 646, 654, 1020, 1023, 1026, 1027, 1028, 1030, 1030, 1032, 1035, 1038, 1039, 1043, 1045, 1048, 1061, 1064, 1066, 1069, 1069, 1076, 1187, 1213, 1217, 1224], "q = (1/2, 0, 1/2)": [40, 40, 55, 55, 66, 66, 76, 76, 85, 85, 88, 88, 97, 97, 116, 116, 130, 130, 137, 137, 139, 139, 144, 144, 157, 157, 170, 170, 184, 184, 188, 188, 193, 193, 203, 203, 218, 218, 221, 221, 229, 229, 281, 281, 291, 291, 300, 300, 303, 303, 329, 329, 341, 341, 383, 383, 397, 397, 411, 411, 425, 425, 432, 432, 436, 436, 548, 548, 559, 559, 561, 561, 565, 565, 572, 572, 578, 578, 635, 635, 638, 638, 651, 651, 1023, 1023, 1025, 1025, 1028, 1028, 1031, 1031, 1036, 1036, 1042, 1042, 1047, 1047, 1065, 1065, 1066, 1066, 1074, 1074, 1202, 1202, 1219, 1219], "q = (0, 0, 3/2)": [46, 46, 46, 46, 63, 63, 87, 87, 87, 87, 99, 99, 99, 99, 116, 116, 127, 127, 127, 127, 129, 129, 161, 161, 161, 161, 161, 161, 178, 178, 193, 193, 200, 200, 200, 200, 221, 221, 221, 221, 227, 227, 287, 287, 289, 289, 289, 289, 305, 305, 305, 305, 382, 382, 387, 387, 387, 387, 422, 422, 425, 425, 425, 425, 432, 432, 556, 556, 556, 556, 559, 559, 568, 568, 568, 568, 575, 575, 639, 639, 639, 639, 649, 649, 1023, 1023, 1023, 1023, 1028, 1028, 1028, 1028, 1035, 1035, 1045, 1045, 1045, 1045, 1064, 1064, 1064, 1064, 1077, 1077, 1198, 1198, 1227, 1227]}, "dispersion_cm-1": {"(ζ, 0, 0)": {"ζ = 0": [0, 0, 0, 48, 59, 59, 66, 66, 69, 74, 102, 103, 103, 105, 105, 121, 121, 133, 133, 135, 137, "…", 1091, 1192, 1204, 1214, 1228], "ζ = 3/4*": [38, 43, 47, 56, 58, 69, 73, 77, 86, 88, 88, 95, 100, 104, 106, "…", 1081, 1186, 1211, 1219, 1227], "ζ = 3/2": [36, 51, 57, 58, 59, 60, 67, 78, 80, 86, 90, 94, 94, 95, 103, "…", 1076, 1187, 1213, 1217, 1224]}, "(ζ, ζ, 0)": {"ζ = 0": [0, 0, 0, 48, 59, 59, 66, 66, 69, 74, 102, 103, 103, 105, 105, 121, 121, 133, 133, 135, 137, "…", 1091, 1192, 1204, 1214, 1228], "ζ = 1/3*": [36, 47, 51, 52, 53, 68, 72, 75, 80, 81, 87, 89, 96, 101, 101, "…", 1073, 1196, 1208, 1213, 1224], "ζ = 1/2": [36, 51, 57, 58, 59, 60, 67, 78, 80, 86, 90, 94, 94, 95, 103, "…", 1076, 1187, 1213, 1217, 1224]}, "(0, 0, ζ)": {"ζ = 0": [0, 0, 0, 48, 59, 59, 66, 66, 69, 69, 102, 103, 103, 105, 105, 121, 121, 133, 133, 135, 137, 137, 150, 150, 152, "…", 1091, 1159, 1214, 1228, 1234], "ζ = 3/4*": [37, 37, 53, 55, 55, 57, 59, 59, 83, 83, 94, 96, 96, 119, 119, 123, 123, 124, 124, 124, 127, 141, 156, "…", 1086, 1172, 1218, 1221, 1232], "ζ = 3/2": [46, 46, 46, 46, 63, 63, 87, 87, 87, 87, 99, 99, 99, 99, 116, 116, 127, 127, 127, 127, 129, 129, 161, 161, 161, 161, 161, 161, 178, 178, 193, 193, 200, 200, 200, 200, 221, 221, 221, 221, 227, 227, 287, 287, "…", 1045, 1045, 1045, 1045, 1064, 1064, 1064, 1064, 1077, 1077, 1198, 1198, 1227, 1227]}}, "density_of_states": {"bin_width_cm-1": 100, "percent_of_modes": [12, 18, 14, 9, 7, 11, 6, 0, 0, 0, 19, 1, 3]}, "mean_frequency_cm-1": 471, "mean_frequency_by_element_cm-1": {"K": 104, "Hf": 165, "P": 663, "O": 504}, "debye_temperature_of_the_mean_frequency_K": 903, "widest_gap_cm-1": 365, "branch_groups": [{"branches": 42, "range_cm-1": [0, 236], "kinetic_energy_percent": {"O": 53, "Hf": 25, "K": 14}}, {"branches": 16, "range_cm-1": [275, 398], "kinetic_energy_percent": {"O": 84}}, {"branches": 8, "range_cm-1": [409, 437], "kinetic_energy_percent": {"O": 98}}, {"branches": 12, "range_cm-1": [548, 579], "kinetic_energy_percent": {"O": 60, "P": 38}}, {"branches": 6, "range_cm-1": [634, 654], "kinetic_energy_percent": {"O": 67, "P": 32}}, {"branches": 14, "range_cm-1": [1019, 1049], "kinetic_energy_percent": {"O": 64, "P": 36}}, {"branches": 6, "range_cm-1": [1061, 1091], "kinetic_energy_percent": {"O": 95}}, {"branches": 4, "range_cm-1": [1159, 1234], "kinetic_energy_percent": {"O": 66, "P": 34}}], "zero_point_energy_meV_per_atom": 87.5, "vibrational_free_energy_meV_per_atom": {"50 K": 87, "100 K": 85, "200 K": 75, "298 K": 59, "600 K": -24, "1000 K": -185}, "vibrational_entropy_J_per_K_mol_atoms": {"50 K": 2.0, "100 K": 5.9, "200 K": 13.2, "298 K": 19.2, "600 K": 32.7, "1000 K": 44.3}, "isochoric_heat_capacity_J_per_K_mol_atoms": {"50 K": 3.6, "100 K": 7.9, "200 K": 13.4, "298 K": 16.7, "600 K": 21.6, "1000 K": 23.6}, "isochoric_specific_heat_at_298_K_J_per_g_K": 0.441, "mean_on_site_force_constant_N_per_m": {"K": 34, "Hf": 419, "P": 1032, "O": 358}, "rms_displacement_along_one_axis_at_298_K_Å": {"K": 0.197, "Hf": 0.064, "P": 0.072, "O": 0.117}, "rms_displacement_along_one_axis_at_0_K_Å": {"K": 0.075, "Hf": 0.028, "P": 0.039, "O": 0.063}, "rms_displacement_by_axis_at_298_K_Å": {"K": {"c": 0.089, "perpendicular to c": 0.233}, "Hf": {"c": 0.06, "perpendicular to c": 0.066}, "P": {"c": 0.073, "perpendicular to c": 0.071}, "O": {"c": 0.115, "perpendicular to c": 0.118}}}, "structure": {"cell": {"a": 8.73, "c": 23.877}, "sites": [["K", "6b", 0, 0, 0], ["Hf", "12c", 0, 0, 0.1494], ["P", "18e", 0.287, 0, 0.25], ["O", "36f", 0.0258, 0.1982, 0.9041], ["O", "36f", 0.0431, 0.2103, 0.1987]], "relaxed_in": "r²SCAN", "starting_structure": "a calculated one from the Materials Cloud three-dimensional crystals database, as copied in the data set Massive Atomic Diversity"}, "ground_state": {"method": "r²SCAN", "program": "dft", "energy_above_hull_meV_per_atom": 0, "magnetic_order": "none"}, "notes_on_the_results": {"notes": ["The zone's boundary is listed only where a wave doubles the cell. The softest mode there has 60% of its kinetic energy on K and 31% on O, and moves the atoms mostly perpendicular to c. K moves furthest."]}, "run_times": {"this_property": ["r²SCAN single point (36 atoms, 32 k-points): 28 s on 4 vCPUs (AMD EPYC).", "r²SCAN single point, 85 runs: from 17 s (36 atoms, 32 k-points) to 43 s (72 atoms, 16 k-points) on 16 vCPUs, summing to 42 min.", "r²SCAN DFPT permittivity and Born charges with their ground state (36 atoms, 25 k-points, further k-points of its own for the field's response): 24 s on 16 vCPUs (AMD EPYC).", "phonopy, phonon spectrum and thermal properties from given force constants (36 atoms): 10 s on 4 vCPUs (AMD EPYC).", "phonopy, phonon density of states from given force constants (36 atoms): 5 s on 4 vCPUs (AMD EPYC).", "phonopy, phonon dispersion from given force constants (36 atoms): 2 s on 4 vCPUs (AMD EPYC).", "Together these used 11 vCPU-hours."]}}